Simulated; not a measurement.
{"formula": "YBiO3", "space_group": "R3c", "property": "doping limits", "method": {"name": "r²SCAN supercells of the charged native defects, at one k-point, corrected for their size, and set against HSE06's band edges", "program": "VASP 6.6.1, with our DFT code for the band edges and the permittivity, and pydefect 0.10.1 for the correction", "known_error": "Where two crystals' limits differed by 0.75 eV or more, the one with the lower value had reached the higher measured carrier density in 26 of 26 p-type pairs, mostly against three oxides, and 36 of 47 n-type ones, and in wide gaps the limits can be too hopeful by 0.7 eV or more."}, "notes": ["The limits are from vacancies of Y, Bi and O; interstitial Y, Bi and O; the antisites O on Y, O on Bi, Y on O, Bi on O and Bi on Y. Net charges are in brackets, with any spin. With its electrons paired, each is taken at its usual charges, or, if it has none, at growing charges of both signs, up to one that is too great for it, and beyond 4 only as far as its ions' full charges lead. Unpaired electrons are tried where one of those states has a level for them. A listed state needn't be the defect's stable one anywhere in the gap, and at a high charge may include carriers that the host traps beside it. The supercell has 60 atoms, and its images lie 10.5 Å apart. There, at one mean-value k-point, away from Γ, VASP relaxed 79 defect structures with PBEsol, and then, with r²SCAN, each defect's best at each charge that it held. A relaxation stops, often at its first step in the second functional, once it is predicted to gain under 4 meV more in the first or 8 meV in the second, and that gain is counted. One that runs out of steps may have up to 50 meV left. The size correction (after Kumagai and Oba) uses a static permittivity of 21 to 26 by axis.", "A limit is the Fermi level at which the first of these native defects costs nothing, and says nothing of whether a dopant dissolves or is shallow.", "The remaining notes are on the crystal's structure and ground state.", "With spin–orbit coupling a gap in r²SCAN is usually too narrow, so it needn't be nearer the real one than the gap without."], "caution": "The crystal's structure or ground state is in some doubt; see the notes after the results.", "values": {"host_band_gap_eV": 4.3, "p_type_limit_above_valence_band_eV": 1.21, "n_type_limit_below_conduction_band_eV": null, "growth_for_these_limits": "the best for each doping"}, "structure": {"cell": {"a": 6.055, "c": 15.025}, "sites": [["Y", "6a", 0, 0, 0], ["Bi", "6a", 0, 0, 0.2119], ["O", "18b", 0.0464, 0.2907, 0.1118]], "relaxed_in": "r²SCAN", "starting_structure": "a calculated one from the Materials Project"}, "ground_state": {"method": "r²SCAN", "program": "our DFT code", "energy_above_hull_meV_per_atom": 65, "magnetic_order": "none"}, "notes_on_the_results": {"notes": ["Aligned by the mean electrostatic potential, HSE06's valence-band top lies 0.55 eV below r²SCAN's, and its conduction-band bottom 0.18 eV above r²SCAN's, whose gap is 3.57 eV with the supercell's settings. These values leave out spin–orbit coupling, which narrows the ground state's gap by 0.46 eV. The chemical potentials are bounded by the crystal's competing phases, calculated in our DFT code with r²SCAN at 0 K, and by O₂ at 1000 K and 1 bar, with free energies from CODATA and the NIST-JANAF tables. Any lower form of its own formula is ignored. These energies put the crystal 65 meV per atom above its competing phases of other formulas, so it is taken as level with them, which narrows the chemical potentials' range or fixes them. No growth is in equilibrium with so unstable a crystal. Its own atoms' chemical potentials are on average 0.07 eV higher than those that are used, and one element's may be many times that, which could shift a limit either way.", "p-type limit: 1.21 eV, counted from the valence-band top into the gap. With the Fermi level there, Bi on Y (2+) costs nothing. This is with chemical potentials, counted from the elements at 0 K, of −8.03 eV for Y, −1.66 eV for Bi and −1.10 eV for O, in equilibrium with O₂ gas at 1000 K and 1 bar, solid Y₂O₃ from the Materials Project and solid Y₃Bi₅O₁₂ (structure by analogy). The limit depends on how stable solid Y₃Bi₅O₁₂ really is, for which only a predicted structure was used.", "In that growth, with the Fermi level at the valence-band top, the formation energies, in the order in which the donors would pin it, are −2.41 eV for Bi on Y (2+), −0.89 eV for Bi on Y (+, spin 1/2), −1.48 eV for the O vacancy (2+), −2.06 eV for interstitial Bi (5+), −1.44 eV for interstitial Bi (4+, spin 1/2), −1.58 eV for Bi on O (5+), −1.23 eV for interstitial Y (4+, spin 1/2), −1.26 eV for Y on O (5+), −0.65 eV for interstitial Bi (3+), −0.62 eV for interstitial Y (3+), −0.08 eV for Bi on O (4+, spin 1/2), 1.06 eV for Y on O (4+, spin 1/2), 1.78 eV for O on Y (4+, spin 1/2), 1.79 eV for Bi on O (3+), 2.40 eV for O on Y (3+, spin 1), 3.12 eV for Y on O (3+), 1.14 eV for the O vacancy (+, spin 1/2), 2.44 eV for interstitial Bi (2+, spin 1/2), 2.74 eV for O on Y (2+, spin 3/2), 3.35 eV for O on Bi (2+, spin 1/2), 4.14 eV for Bi on O (2+, spin 1/2), 4.94 eV for Y on O (2+, spin 1/2), 4.30 eV for O on Bi (+), 6.25 eV for Bi on O (+) and 7.00 eV for Y on O (+). For O on Y (+) there is only a rough estimate from PBEsol, by which it would pin the Fermi level later. Bi on Y (2+) has 6 O at 2.11 to 2.18 Å, where Y had 6 O at 2.22 to 2.35 Å.", "n-type limit: not settled, since the whole cell rearranged around one form of interstitial O (2−), which might pin first. The structures that did settle put it at 1.51 eV or more, counted from the conduction-band bottom into the gap. With the Fermi level at that value, the Bi vacancy (3−) costs nothing. This is with chemical potentials, counted from the elements at 0 K, of −6.37 eV for Y, 0.00 eV for Bi and −2.21 eV for O, in equilibrium with elemental Bi, solid Y₂O₃ from the Materials Project and solid Y₃Bi₅O₁₂ (structure by analogy).", "In that growth, with the Fermi level at the conduction-band bottom, the formation energies, in the order in which the acceptors would pin it, are −4.54 eV for the Bi vacancy (3−), −6.23 eV for O on Bi (5−), −6.12 eV for O on Y (5−), −2.44 eV for interstitial O (2−), −3.64 eV for the Y vacancy (3−), −6.19 eV for O on Y (6−, spin 1/2), −2.82 eV for interstitial O (3−, spin 1/2), −3.59 eV for O on Bi (4−, spin 1/2), −3.15 eV for O on Y (4−, spin 1/2), −1.79 eV for O on Bi (3−), −0.71 eV for O on Y (3−), 0.59 eV for interstitial O (−, spin 1/2), 1.98 eV for Bi on O (3−), 1.72 eV for O on Y (2−, spin 1/2), 1.87 eV for O on Bi (2−, spin 1/2), 2.54 eV for Bi on O (2−, spin 1/2), 3.81 eV for Bi on O (−), 4.30 eV for O on Bi (−) and 5.31 eV for O on Y (−). For Y on O (−), Y on O (3−) and Bi on O (4−) there is only a rough estimate from PBEsol, by which each would pin the Fermi level later. Around the Bi vacancy (3−), its 6 nearest O (at first 2.22 to 2.64 Å away) move by 0.1 to 0.5 Å outwards.", "HSE06 often falls short in a gap this wide. DD-RSH-CAM, a hybrid whose exact exchange follows the crystal's screening in r²SCAN, puts the band edges 5.1 eV apart, by our DFT code and without spin–orbit coupling. In oxides that is often 0.5 eV or more too wide. With its edges in place of HSE06's, the same defects would give a p-type limit of 1.75 eV. In our tests on four oxides and nitrides, published n-type limits lay within about 0.2 eV of DD-RSH-CAM's, and three p-type ones between the two hybrids'.", "O on Bi (3+) is left out, since it doesn't hold that charge here, and takes electrons from the valence band or from distant atoms. Whether a defect holds a charge was tested only in PBEsol or r²SCAN, so a state that is left out might be held with the Fermi level between r²SCAN's band edge and HSE06's. A hole or an electron in a wide orbital that is made of a band's own states is taken to move with that band's edge from r²SCAN to HSE06. The formation energies above include that change, which is 0.55 eV for O on Bi (2−, spin 1/2).", "The remaining notes are on the crystal's structure and ground state.", "Another structure of this formula, one built by analogy in space group C2/c, lies 14 meV per atom below the crystal.", "Without spin–orbit coupling, a wide gap in r²SCAN of an oxide of Bi is typically within about 10% of the measured edge of absorption."]}, "run_times": {"this_property": ["Our DFT code, r²SCAN single point (10 atoms, 4×4×4 k-mesh): 9 s on 4 vCPUs (Intel Xeon Platinum 8488C).", "Our DFT code, HSE06 single point with band energies (10 atoms, 3×3×3 k-mesh, bands at 4 k-points): 24 s on 16 vCPUs (AMD EPYC).", "Our DFT code, r²SCAN single point with band energies (10 atoms, 5×5×5 k-mesh, bands at 4 k-points): 8 s on 4 vCPUs (AMD EPYC).", "Our DFT code, r²SCAN DFPT Γ-point phonons, permittivity and Born charges with their ground state (10 atoms, 4×4×4 k-mesh, further k-points of its own for the field's response): 20 s on 16 vCPUs (AMD EPYC).", "pydefect, finite-size charge corrections, 125 runs: 1 to 4 s each on 4 vCPUs, summing to 5.6 min.", "Our DFT code, r²SCAN DFPT permittivity and Born charges with their ground state (10 atoms, 4×4×4 k-mesh, further k-points of its own for the field's response): 30 s on 4 vCPUs (AMD EPYC).", "Our DFT code, RPA@r²SCAN dielectric matrix at one q-point with its ground state (10 atoms, 4 k-points, 663 empty bands, 150 eV screening cutoff): 12 s on 16 vCPUs (AMD EPYC).", "Our DFT code, DD-RSH-CAM single point (10 atoms, 3×3×3 k-mesh): 17 s on 16 vCPUs (AMD EPYC).", "Our DFT code, DD-RSH-CAM's screened stand-in single point with band energies (10 atoms, 3×3×3 k-mesh, bands at 4 k-points): 48 s on 16 vCPUs (AMD EPYC).", "Its runs, timed or not, include those on the perfect crystal, and any on an element, but not those behind its hull of competing phases."]}}